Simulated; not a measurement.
{"formula": "AgCu2SbS4", "space_group": "I-42m", "property": "thermal expansion", "method": {"name": "the quasi-harmonic approximation to first order (Grüneisen's relation), by finite displacements in r²SCAN", "program": "The DFT code for the forces and stresses, with our own scripts for the phonons and their sums", "known_error": "In our test of r²SCAN on 24 metals, mostly elements, the mean coefficient near 300 K was typically 10% from the measured one, and nine in ten were within 27%, while along an axis r²SCAN and PBEsol differed by up to 7 × 10⁻⁶/K in seven metals, and by 17 in a layered one."}, "notes": ["The phonons are frozen waves at 3 special wavevectors, in supercells of up to 32 atoms, with the crystal pulled and pushed by up to 0.8%.", "The modes and the stiffness are kept as at 0 K, so above 300 K a real crystal's coefficient usually rises further than these do.", "The full quasi-harmonic approximation, which lets the crystal soften as it swells, is no surer than the first order. Here the full approximation takes each frequency as a straight line in the strain. In our test on seven cubic crystals, a fifth to a third of its rise over the first-order value came from that simplification.", "The listed modes are at the volume of 0 K, and their Grüneisen parameters are for pressure from all sides. A single mode's is less sure than a group's, above all at a low frequency.", "In a metal the axes are much less sure than their mean.", "Left out are defects, melting and other changes of phase, and any anharmonicity beyond the modes' shift with strain.", "A mean coefficient is over the directions, and at one temperature unless a range is named. The bulk moduli are Reuss's bound. Those at 0 and 300 K are the static lattice's at those temperatures' volumes, so they have only the softening that comes from swelling. The modes are grouped by frequency, and their Grüneisen parameters are weighted by heat capacity. Those, the thermal pressures and any compliances are at the volume of 0 K with zero-point motion, and the mean coefficient is the thermal pressure over three times the modulus there.", "Wavevectors q are in the reciprocal axes of the conventional cell.", "The values leave out spin–orbit coupling.", "The remaining notes are on the crystal's structure and ground state.", "r²SCAN puts Cu's and Ag's filled d levels too high, so such a compound's gap is typically 0.6 to 1.1 eV too narrow, and can close."], "values": {"mean_linear_expansion_at_300_K_1e-6_per_K": 10.6, "expansion_by_axis_at_300_K_1e-6_per_K": {"a": 13.2, "b": 13.2, "c": 5.5}, "thermal_pressure_by_axis_at_300_K_MPa_per_K": {"a": 2.2, "b": 2.2, "c": 2.0}, "compliances_at_0_K_per_TPa": {"S11 + S12": 15.4, "S13": -10.6, "S33": 26.4}, "mean_linear_expansion_by_temperature_1e-6_per_K": {"100 K": 5.0, "200 K": 9.3, "300 K": 10.6, "400 K": 11.2, "500 K": 11.5, "700 K": 11.7, "1000 K": 12.0, "1300 K": 12.1}, "mean_linear_expansion_from_300_to_1000_K_1e-6_per_K": 11.6, "fully_quasi_harmonic_expansion_at_300_K_1e-6_per_K": 11.3, "electrons_part_of_expansion_1e-6_per_K": 0.1, "mean_gruneisen_parameter_at_300_K": 1.17, "mean_frequency_by_half_of_the_modes_cm-1": {"lower": 80, "upper": 265}, "gruneisen_parameter_by_half_of_the_modes": {"lower": 0.4, "upper": 2.0}, "part_of_mean_expansion_by_half_of_the_modes_1e-6_per_K": {"lower": 2.0, "upper": 8.5}, "thermal_pressure_at_300_K_MPa_per_K": 2.2, "zero_point_swelling_percent_of_volume": 0.61, "volume_at_300_K_Å3_per_atom": 21.08, "density_at_300_K_g_per_cm3": 4.78, "static_bulk_modulus_GPa": 70, "bulk_modulus_at_0_K_GPa": 68, "bulk_modulus_at_300_K_GPa": 66, "heat_capacity_at_constant_pressure_at_300_K_J_per_K_mol_atoms": 23.5, "specific_heat_at_300_K_J_per_g_K": 0.387, "calculated_wavevectors": [{"at": "q = (1/4, 0, 1/4)", "percent_of_zone": 25.0, "modes_as_cm-1_and_gruneisen_parameter": [[29, -1.1], [37, -0.9], [46, -1.5], [50, -0.8], [63, 1.1], [72, 0.1], [76, 1.2], [84, 0.1], [88, 0.2], [126, 2.3], [128, 2.4], [136, 1.8], [208, 2.25], [222, 2.37], [227, 2.29], [238, 2.4], [242, 2.37], [249, 1.82], [262, 2.08], [271, 2.07], [289, 1.67], [318, 1.5], [325, 1.47], [329, 1.45]]}, {"at": "q = (1/4, 0, 3/4)", "percent_of_zone": 25.0, "modes_as_cm-1_and_gruneisen_parameter": [[40, -0.7], [44, -0.8], [49, -0.8], [58, 0.1], [63, 0.5], [69, -0.5], [78, -0.1], [81, 0.0], [105, 1.4], [126, 2.2], [127, 1.8], [131, 2.3], [209, 2.32], [224, 2.2], [231, 2.14], [233, 2.38], [239, 2.58], [244, 2.24], [255, 2.28], [273, 1.94], [291, 1.62], [321, 1.44], [327, 1.38], [335, 1.43]]}, {"at": "q = (1/2, 1/4, 1/4)", "percent_of_zone": 50.0, "modes_as_cm-1_and_gruneisen_parameter": [[43, -1.2], [45, -0.7], [50, -0.1], [57, -0.5], [62, -0.2], [68, -0.2], [74, 0.2], [83, 0.6], [112, 1.9], [120, 1.6], [126, 2.2], [135, 2.0], [208, 2.38], [220, 2.16], [233, 1.98], [235, 2.72], [242, 2.0], [243, 2.47], [260, 2.12], [270, 2.04], [294, 1.6], [318, 1.46], [323, 1.45], [334, 1.41]]}]}, "structure": {"cell": {"a": 5.579, "c": 10.71}, "sites": [["Ag", "2a", 0, 0, 0], ["Cu", "4d", 0, 0.5, 0.25], ["Sb", "2b", 0, 0, 0.5], ["S", "8i", 0.2402, 0.2402, 0.3603]], "relaxed_in": "r²SCAN", "starting_structure": "a calculated one from the Alexandria database"}, "ground_state": {"method": "r²SCAN", "program": "dft", "energy_above_hull_meV_per_atom": 18, "magnetic_order": "none"}, "notes_on_the_results": {"notes": ["As a check, another set that samples the zone more coarsely (3 special wavevectors, in supercells of up to 32 atoms) gives a mean coefficient of 10.3 × 10⁻⁶/K and a mean Grüneisen parameter of 1.13, both at 300 K. Along an axis the two sets' coefficients differ by up to 0.8 × 10⁻⁶/K. Both sets were chosen by the learned potentials PET-OMAD and PET-MAD, which give 0.9 and 9.9 × 10⁻⁶/K for the mean coefficient at 300 K, on structures that the potentials relaxed and DFT didn't.", "In the coarser set of wavevectors, the Grüneisen parameters of the groups of modes differ by up to 0.08, and their mean frequencies by up to 1%.", "Modes with a negative Grüneisen parameter cancel 11% of what the rest adds to the mean coefficient. In the coarser set that share is 16%.", "In DFT the crystal has no imaginary mode at the wavevectors that were calculated for these numbers, near the volume that zero-point motion gives it. The electrons are smeared by 0.25 eV, which can hide an instability that comes from states near the Fermi level. The crystal is stable throughout the zone in the learned potentials PET-OMAD, PET-MAD and PET-OMat, on structures that the potentials relaxed and DFT didn't.", "A separate calculation of its harmonic spectrum, by frozen waves, found no imaginary mode at its own wavevectors."]}, "run_times": {"this_property": ["The learned potential PET-OMAD, relaxation, and quasi-harmonic phonons in supercells (8-atom unit cell): 92 s on 4 vCPUs (Intel Xeon).", "The learned potential PET-MAD, relaxation, and quasi-harmonic phonons in supercells (8-atom unit cell): 2.1 min on 4 vCPUs (Intel Xeon).", "The learned potential PET-OMat, relaxation, and quasi-harmonic phonons in supercells (8-atom unit cell): 87 s on 4 vCPUs (Intel Xeon).", "r²SCAN single point (8 atoms, 600 k-points): 19 s on 4 vCPUs (AMD EPYC).", "r²SCAN single point, 13 runs (8 atoms, 600 k-points): 13 to 23 s each on 4 vCPUs (AMD EPYC), summing to 3.6 min.", "r²SCAN single point, 252 runs (32 atoms): from 27 s to 2.0 min (both of those: 48 k-points) on 16 vCPUs, summing to 3.2 h.", "Together these used 51 vCPU-hours."]}}